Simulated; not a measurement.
{"property": "capture of carriers at a defect's level", "host": "monoclinic HfO₂", "formula": "HfO2", "space_group": "P2_1/c", "defect": "In on a site of Hf next to an interstitial F", "symbol": "In_Hf–F_i", "level": "(0/-1)", "method": "Every value is calculated by DFT, and not measured, in our plane-wave PAW DFT code. Each is under its method's name: the screened hybrid HSE06; DD-r²SCAN, which is r²SCAN with a share of 1/ε∞ = 0.22 of unscreened exact exchange; the middle-range hybrid HISS; or plain r²SCAN, whose gap is too narrow. The cell has 144 sites, on r²SCAN's lattice, with one mean-value k-point and smooth cutoffs centred on 510 eV (HSE06 and HISS) and 570 eV (DD-r²SCAN and r²SCAN). Each charge's start came from a search of many sites, shapes and spins in r²SCAN and HSE06, on an earlier build. HSE06 relaxed those starts. To find two states that a downhill path joins, one charge's structure is then given the other charge and relaxed. Each method relaxed both states at those spins, and followed each along the line through the minima, with closed shells kept unpolarised. Lower electronic states were searched for at both minima's structures, and not at the other points. The points take a looser SCF tolerance than the default, which moved a test's energy by under 0.2 meV. Where the carrier leaves its orbital on the defect, the difference of the two curves is extended as a straight line. Levels have Kumagai and Oba's correction (Phys. Rev. B 89, 195205), and count from that method's own band edges. The ions beyond the cell are added, as a second vibration that a point charge displaces, to the relaxation energies, Huang–Rhys factors, light, barriers and cross-sections. Cross-sections follow Alkauskas, Yan and Van de Walle (Phys. Rev. B 90, 075202), on each method's anharmonic curves. All take HSE06's electron–phonon coupling with the bands within 26 meV of the edge, uncorrected for the cell's charge, and a point charge's Sommerfeld factor at HSE06's harmonic mean mass. That analysis is by our own code. There is no spin–orbit coupling, dispersion term, vibrational entropy or narrowing of the gap by vibrations.", "lab_check": {"result": "This kind missed most of the marks that were set before it was compared with measurements. Only its levels passed. The figures are HSE06's, mostly for Si, Ge and GaN, and no gate oxide or silicon nitride was checked.", "levels": "Passed in HSE06 and DD-r²SCAN, and missed in the other two. 55 of 57 were found, and missed by 0.13 eV on average (10% of the gap), and by up to 0.67. DD-r²SCAN's missed by 0.13, HISS's by 0.18 and r²SCAN's by 0.28. Differences within a host missed by 0.14 eV, which is 90% of their mean size, though those over 0.2 eV had the right sign in 93% of pairs. The only three in oxides (Ga₂O₃ and ZnO) were all about 0.4 eV too shallow (34 to 71% of their depth). HSE06's gaps of GaN and AlN are 8% too narrow, and the other hybrids' 5 to 16% too wide. Oxides' gaps may be further off.", "relaxation_energies": "Missed. 20 were too large by 0.17 eV on average (53% of the measured mean), as an offset and not a factor, and the other hybrids' were larger still. In GaN about 0.07 eV of that comes from how the measured ones are defined. Changes within a host were good to 28%, and those over 0.1 eV had the right sign in 96% of pairs. Ten phonon energies were 37% too low, largely as they leave out the ions beyond the cell.", "light": "Missed. All 16 energies were too low, by 0.45 eV on average (17%; DD-r²SCAN's missed by 12% and HISS's by 11%) and by up to 1.3 in ZnO, though changes over 0.2 eV within a host all had the right sign. Ten widths in GaN were within 11% on average, but their order was unreliable.", "cross_sections": "Missed badly. 30 of 44 got a value. The 16 that release under three times their relaxation energy were off by a median factor of 10, and by up to 10⁵. The other 14 were off by a median factor of about 6,000, and by up to 10¹⁰ or more, nearly all too low, as were all 7 at attractive centres.", "barriers": "Missed. The cross-sections' own had a value for only 11, which missed by 0.02 eV on average, or as much as their size. Of the 16 classical barriers on the curves, 8 were under 0.1 eV, and the rest were 0.12 to 2.3 eV. So a high barrier or a small cross-section here doesn't show that the real capture is slow."}, "known_error": "A random sample, of 69 levels of 25 defects, was repeated in HSE06 in a cell about twice as large, at one k-point. In gaps over 2 eV the levels moved by 0.3% of the gap on average, the relaxation energies by 1.5% of their mean and the barriers by 5% of theirs. In narrower gaps those were 1.3%, 7% and 27%, the last mostly in a few cases. Cross-sections typically moved under twofold, but at worst by over 10⁵ (in Ge). By the later, fuller set of those repeats, about one in nine distances between the minima, and one in seven Huang–Rhys factors, moved by 10% or more. Searching 26 crossings in all coordinates changed their barriers by about 20% of their mean, and lowered 5 by over 0.1 eV. In a small cell, VASP's HSE06 repeated 172 sums of the two relaxation energies to 0.3% of their mean in the wider gaps, and to 0.5% in the narrower. In one more it ended in another electronic state, and was 55% higher. A barrier that rests on an extended curve is rough. Searching 61 defects again, with three times the random moves, found a lower state at 7 of their 183 stable charges (4%).", "definitions": "Q is the mass-weighted distance along the straight line from the higher charge's minimum (x = 0) to the lower's (x = 1). A charge's relaxation energy is its energy at the other's structure above its own minimum. Its phonon energy is from the cell's curvature along Q about that minimum, and its Huang–Rhys factor counts the phonons in its relaxation. A barrier on the curves is the least classical energy at which the two states meet, with the carrier at its band's edge. Tunnelling or a crossing off the line can make a real activation energy far lower, and a repulsive centre's field adds to it. Marcus's is (released − λ)²/4λ, for the mean relaxation energy λ, where the two are within twofold. A capture is inverted if it releases more than the final charge's relaxation energy. Light's energies are vertical ones, between the level and that band's edge. They're given where they lie in the gap and both charges keep the carrier on the defect, and don't show that it glows. A width is at half height, for a Gaussian. It takes one vibration along the line for all those in the cell, and so is narrower than they would give wherever soft and stiff ones both take part. A cross-section is for direct capture by many phonons alone, into one final structure, and is the coefficient over √(3kT/m), with the density-of-states mass. It leaves out capture through excited or hydrogen-like states, other vibrations, Auger capture and light, so a real one can be far larger. The carrier is taken to be in its band, though many oxides trap holes by themselves. A host's atom between the sites, with an empty site beside it, has sometimes just swung aside by about 1 Å, with its bonds whole. A small v is a vacancy.", "notes_with_values_in_HSE06_unless_they_name_another_method": ["In this host HSE06 traps a hole with no defect, about 0.11 eV from its band's edge. So a defect binds one only by as much as its level is deeper than that.", "Some of these results are doubtful; see the notes after them."], "band_gap_eV": {"HSE06": 5.72, "DD-r²SCAN": 6.58, "HISS": 6.58, "r²SCAN": 4.59}, "level_above_valence_band_eV": {"HSE06": 2.45, "DD-r²SCAN": 2.74, "HISS": 3.01, "r²SCAN": 1.46}, "distance_between_the_minima_u½Å": {"HSE06": 7.65, "DD-r²SCAN": 7.59, "HISS": 7.55, "r²SCAN": 7.92}, "longest_move_of_an_atom_Å": {"HSE06": 1.06, "DD-r²SCAN": 1.07, "HISS": 1.09, "r²SCAN": 1.07}, "part_of_each_relaxation_energy_from_ions_beyond_the_cell_eV": 0.28, "states": [{"charge": 0, "net_spin_μB": 0, "structure_in_HSE06": "One In lies on a 7-fold site of Hf, with 6 O at 2.10 to 2.32 Å and 1 F at 2.26 Å. One F lies 0.30 Å from a 3-fold site of O, with 2 Hf at 2.14 to 2.22 Å, 1 In at 2.26 Å and 6 O at 2.34 to 2.77 Å. One O lies 0.79 Å from a 3-fold site of O, with 1 O at 1.45 Å and 3 Hf at 2.15 to 2.38 Å.", "relaxation_is_a_rough_one_from_an_extended_curve_in": "r²SCAN", "relaxation_energy_eV": {"HSE06": 2.81, "DD-r²SCAN": 2.94, "HISS": 3.38, "r²SCAN": 2.03}, "phonon_energy_meV": {"HSE06": 29, "DD-r²SCAN": 30, "HISS": 32, "r²SCAN": 27}, "Huang_Rhys_factor": {"HSE06": 90.0, "DD-r²SCAN": 92.0, "HISS": 100.0, "r²SCAN": 67.0}}, {"charge": -1, "net_spin_μB": 1, "structure_in_HSE06": "One O lies between the sites, with 5 O at 2.08 to 2.65 Å, 3 Hf at 2.19 to 2.34 Å and 1 F at 2.31 Å. One In lies on a 7-fold site of Hf, with 6 O at 2.07 to 2.33 Å and 1 F at 2.43 Å. One F lies 0.94 Å from a 3-fold site of O, with 2 Hf at 2.16 to 2.24 Å, 6 O at 2.31 to 2.69 Å and 1 In at 2.43 Å.", "relaxation_is_a_rough_one_from_an_extended_curve_in": "HSE06, DD-r²SCAN, HISS and r²SCAN", "relaxation_energy_eV": {"HSE06": 4.2, "DD-r²SCAN": 4.47, "HISS": 4.73, "r²SCAN": 3.81}, "phonon_energy_meV": {"HSE06": 25, "DD-r²SCAN": 25, "HISS": 26, "r²SCAN": 24}, "Huang_Rhys_factor": {"HSE06": 160.0, "DD-r²SCAN": 170.0, "HISS": 170.0, "r²SCAN": 150.0}}], "electron_capture": {"reaction": "In_Hf–F_i(0) + e⁻ → In_Hf–F_i(-1)", "centre": "neutral", "energy_released_eV": {"HSE06": 3.27, "DD-r²SCAN": 3.84, "HISS": 3.56, "r²SCAN": 3.12}, "barrier_rests_on_an_extended_curve_in": "DD-r²SCAN", "barrier_on_the_curves_eV": {"HSE06": 0.09, "DD-r²SCAN": 0.03, "r²SCAN": 0.06}, "Marcus's_barrier_eV": {"HSE06": 0.0, "DD-r²SCAN": 0.0, "HISS": 0.01, "r²SCAN": 0.0}, "no_cross_section": "No usable electron–phonon coupling was obtained."}, "hole_capture": {"reaction": "In_Hf–F_i(-1) + h⁺ → In_Hf–F_i(0)", "centre": "attractive", "energy_released_eV": {"HSE06": 2.45, "DD-r²SCAN": 2.74, "HISS": 3.01, "r²SCAN": 1.46}, "barrier_on_the_curves_eV": {"HSE06": 0.04, "DD-r²SCAN": 0.01, "HISS": 0.03}, "Marcus's_barrier_eV": {"HSE06": 0.08, "DD-r²SCAN": 0.06, "HISS": 0.07, "r²SCAN": 0.18}, "no_cross_section": "No usable electron–phonon coupling was obtained."}, "agreement_between_methods": {"the_level_lies": {"in the gap's lower half": "HSE06, DD-r²SCAN, HISS and r²SCAN"}, "the_lower_barrier_on_the_curves_is": {"neither, within 0.05 eV or both too high": "HSE06 and DD-r²SCAN", "the hole's": "HISS", "the electron's": "r²SCAN"}, "the_electron's_capture_is": {"not inverted": "HSE06, DD-r²SCAN, HISS and r²SCAN"}, "the_hole's_capture_is": {"not inverted": "HSE06, DD-r²SCAN, HISS and r²SCAN"}, "range_of_λ_among_the_hybrids_as_percent_of_its_mean": 15}, "atoms_in_HSE06": {"orbital_that_takes_the_carrier": "By Löwdin's projections at x = 0.44 and one k-point, which can make like atoms differ, it has 46% on O1 (mostly p) and 42% on O2 (mostly p), and 1% on the half of the atoms that is furthest from the defect.", "bonds_and_near_distances_that_change_most_Å_from_0_to_-1": ["O1–Hf4 2.379 → 3.348", "Hf1–O1 3.107 → 2.339", "O2–O1 1.450 → 2.076", "Hf5–F1 3.421 → 2.813", "In1–F1 2.260 → 2.434", "Hf2–O2 2.257 → 2.093"], "columns": "atom | place at x = 0, in Å from the defect's middle | move to x = 1, in Å | moments at x = 0 and 1, in μB | Bader charges likewise", "nearest_atoms": ["F1 | -0.43 0.28 0.15 | -0.25 0.52 0.28 | 0.00 0.00 | -0.81 -0.81", "O1 | -0.06 0.35 -2.16 | 0.19 -0.71 0.76 | 0.00 0.60 | -0.72 -0.96", "In1 | 0.49 -0.63 2.01 | 0.02 0.04 0.03 | 0.00 0.00 | 2.06 2.04", "O2 | 0.51 1.41 -2.97 | -0.23 -0.23 0.19 | 0.00 0.32 | -0.73 -1.16", "O3 | -0.67 0.98 2.69 | -0.04 -0.06 0.14 | 0.00 0.00 | -1.33 -1.32", "O4 | -1.27 -1.68 1.57 | 0.06 0.08 -0.05 | 0.00 0.00 | -1.34 -1.33", "O5 | 1.20 -2.06 3.40 | 0.01 0.01 0.00 | 0.00 0.00 | -1.38 -1.38", "Hf1 | -2.08 -1.03 -0.24 | 0.21 0.09 -0.09 | 0.00 0.01 | 2.78 2.80", "Hf2 | 1.42 -0.62 -3.38 | -0.11 0.03 0.14 | 0.00 0.00 | 2.77 2.77", "Hf3 | 1.02 1.70 -0.73 | -0.10 -0.09 -0.02 | 0.00 0.00 | 2.78 2.79", "O6 | 2.00 0.58 0.87 | -0.04 -0.04 0.02 | 0.00 0.00 | -1.40 -1.39", "O7 | 1.60 -2.12 0.71 | 0.00 -0.03 0.00 | 0.00 0.00 | -1.39 -1.39", "O8 | 1.70 0.53 3.62 | 0.00 0.01 0.02 | 0.00 0.00 | -1.40 -1.40", "Hf4 | -1.56 2.06 -2.88 | -0.02 0.04 -0.03 | 0.00 0.00 | 2.77 2.76", "O9 | -0.75 -2.38 -1.01 | -0.09 -0.22 0.08 | 0.00 0.03 | -1.36 -1.34", "Hf5 | -2.36 2.02 2.38 | 0.03 -0.02 -0.01 | 0.00 0.00 | 2.77 2.77"]}, "curves_in_HSE06": {"columns": "x | Q in u½Å | the cell's energy in eV above its own minimum, of In_Hf–F_i(0) | of In_Hf–F_i(-1). Brackets mark a point that the curve leaves out, as one charge's electrons are changing their state there or before it, and a dash one that wasn't obtained.", "points": ["-0.56 | -4.30 | 2.612 | (6.011)", "-0.43 | -3.28 | 1.423 | (4.829)", "-0.30 | -2.26 | 0.629 | (4.041)", "-0.16 | -1.25 | 0.176 | (3.593)", "0.00 | 0.00 | 0.000 | (3.422)", "0.11 | 0.85 | 0.068 | 3.230", "0.22 | 1.70 | 0.250 | 2.534", "0.33 | 2.55 | 0.517 | 1.864", "0.44 | 3.40 | 0.840 | 1.292", "0.56 | 4.25 | 1.193 | 0.828", "0.67 | 5.10 | 1.553 | 0.469", "0.78 | 5.95 | 1.900 | 0.211", "0.89 | 6.80 | 2.226 | 0.054", "1.00 | 7.65 | 2.528 | 0.000", "1.18 | 9.04 | (3.001) | 0.148", "1.36 | 10.43 | (3.543) | 0.599", "1.56 | 11.92 | (4.304) | 1.366", "1.79 | 13.69 | – | 2.642"]}, "host_crystal": {"primitive_cell_Å": ["5.1136 0.0000 -0.0068", "0.0000 5.1816 0.0000", "-0.8647 0.0000 5.2237"], "supercell_matrix": [[-1, 2, -1], [1, 2, 1], [2, -1, -1]], "nearest_image_Å": 12.4, "means_over_directions_in_r²SCAN": {"optical_permittivity": 4.55, "static_permittivity": 17.6, "mean_longitudinal_optical_phonon_meV": 83}, "masses_of_one_band_and_valley_in_HSE06": {"electron": {"density_of_states": 1.6, "harmonic_mean": 1.3}, "hole": {"density_of_states": 3.1, "harmonic_mean": 2.7}}}, "notes_on_the_results": {"notes_with_values_in_HSE06_unless_they_name_another_method": ["The search for starts, in HSE06 or r²SCAN, met a state well under its own lowest In_Hf–F_i(0), at this charge or another, in which the host had rearranged further or another defect had formed. That state wasn't taken as a start.", "At the other charge's structure In_Hf–F_i(0) has a lower electronic state than the one whose values are given: by 0.20 eV in HSE06 (net spin 0 μB), 0.31 eV in DD-r²SCAN (net spin 0 μB) and 0.43 eV in HISS (net spin 0 μB).", "In In_Hf–F_i(0) an atom has taken another's site.", "In_Hf–F_i(-1) is never the lowest charge (a negative U), by at least 0.09 eV: 0 and -2 are equal at 1.85 eV from the valence band's edge.", "In HSE06, DD-r²SCAN, HISS and r²SCAN an atom moves by over 0.6 Å, so one straight vibration describes the change only roughly."]}, "run_times": ["HSE06 relaxation and search for lower electronic states in our DFT code, 3 runs (145 atoms): 37 to 46 s each on one H100.", "HSE06 in our DFT code: both charges' relaxations, the points of both curves, and the searches for lower electronic states (145 atoms): 370 s on one H100.", "HSE06 relaxation of the perfect supercell, and band edges in the primitive cell, in our DFT code (144 atoms): 19 s on one H200.", "DD-r²SCAN in our DFT code: both charges' relaxations, the points of both curves, and the searches for lower electronic states (145 atoms): 465 s on one H100.", "DD-r²SCAN relaxation of the perfect supercell, and band edges in the primitive cell, in our DFT code (144 atoms): 26 s on one H200.", "HISS in our DFT code: both charges' relaxations, the points of both curves, and the searches for lower electronic states (145 atoms): 452 s on one H100.", "HISS relaxation of the perfect supercell, and band edges in the primitive cell, in our DFT code (144 atoms): 49 s on one H200.", "r²SCAN in our DFT code: both charges' relaxations, the points of both curves, and the searches for lower electronic states (145 atoms): 2,358 s on 32 vCPUs (AMD EPYC 9755).", "r²SCAN relaxation of the perfect supercell, and band edges in the primitive cell, in our DFT code (144 atoms): 21 s on 32 vCPUs (AMD EPYC)."]}